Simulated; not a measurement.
{"formula": "MoCrNi14", "space_group": "P4/mmm", "property": "plasma frequency and Fermi velocity", "method": {"name": "r²SCAN", "program": "The DFT code and BoltzTraP2 26.3.1", "known_error": "In our tests on 28 metals, its plasma frequencies missed the measured ones by 13% in the median and were mostly too high, most of all in the magnets Fe and FeSn, at 1.7 and 2.6 times the measured."}, "notes": ["BoltzTraP2 interpolated the bands from 5110 irreducible k-points. The sums over the Fermi surface are at 300 K, without spin–orbit coupling. The plasma frequency is Drude's, unscreened. All electrons are taken to have one mean free path λ, which isn't calculated. Correlations that make electrons heavier are left out.", "These are the figures of the magnetic order that is given, and can change much with that order.", "The remaining notes are on the crystal's structure and ground state.", "r²SCAN puts the magnetic metals Cr, Fe and Co too low in energy beside many of their compounds, so one that has been made can seem unstable, most of all where that element is among its competing phases.", "r²SCAN can give a metal moments that are too large, or that the real one lacks, and can choose the wrong order."], "caution": "The crystal's structure or ground state is in some doubt; see the notes after the results.", "values": {"plasma_frequency_eV": 3.15, "rms_fermi_velocity_1e5_m_per_s": 1.85, "resistivity_times_mean_free_path_1e-16_ohm_m2": 11.9, "lowest_plasma_frequency_eV": 2.3, "highest_plasma_frequency_eV": 3.49, "resistivity_times_mean_free_path_along_best_axis_1e-16_ohm_m2": 10.2, "resistivity_times_mean_free_path_along_worst_axis_1e-16_ohm_m2": 18.2, "spin_polarisation_of_current_percent": 1}, "structure": {"cell": {"a": 4.984, "c": 7.027}, "sites": [["Mo", "1a", 0, 0, 0], ["Cr", "1c", 0.5, 0.5, 0], ["Ni", "1b", 0, 0, 0.5], ["Ni", "1d", 0.5, 0.5, 0.5], ["Ni", "2e", 0, 0.5, 0.5], ["Ni", "2f", 0, 0.5, 0], ["Ni", "8r", 0.2503, 0.2503, 0.2548]], "relaxed_in": "r²SCAN", "starting_structure": "a calculated one from the Alexandria database"}, "ground_state": {"method": "r²SCAN", "program": "dft", "energy_above_hull_meV_per_atom": 38, "magnetic_order": "ferrimagnetic", "kind_of_order_is_decided_in_this_method": false}, "notes_on_the_results": {"notes": ["The plasma frequency is 3.49 eV in the ab plane and 2.30 along c, with a root mean square of 3.15.", "The resistivity times λ is 10.2 × 10⁻¹⁶ Ω m² in the ab plane and 18.2 along c, with a harmonic mean of 11.9.", "The mean plasma frequency is 2.23 eV for the majority spin and 2.22 eV for the minority spin, which add in squares. In these sums the two spins have 0.10 and 1.11 states per eV and atom, with root-mean-square velocities of 4.54 and 1.36 × 10⁵ m/s. With one relaxation time, the current's spin polarisation is 1%, in favour of the majority spin.", "The remaining notes are on the crystal's structure and ground state.", "The magnetic order is undecided, since the lowest states are too close to rank with confidence."]}, "run_times": {"this_property": ["r²SCAN single point with band energies, 44 runs (16 atoms, 1,210 k-points, spin-polarised): from 35 s (bands at 140 k-points) to 3.1 min (bands at 255 k-points) on 16 vCPUs, summing to 75 min.", "BoltzTraP2, band interpolation and Boltzmann transport, 5 runs (16 atoms, 31 bands): from 6 s (54 irreducible k-points) to 34 s (1,869 irreducible k-points) on 4 vCPUs (AMD EPYC), summing to 67 s.", "BoltzTraP2, band interpolation and Boltzmann transport (16 atoms, 31 bands, 5,110 irreducible k-points): 2.3 min on 32 vCPUs (AMD EPYC).", "Together these used 21 vCPU-hours."]}}